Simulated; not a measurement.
{"formula": "BiAuCl6", "space_group": "P-1", "property": "band gap under pressure", "method": {"name": "r²SCAN+rVV10, from cells of slightly less and more volume with the shape and atoms relaxed, at 0 K", "program": "dft", "known_error": "In our tests of r²SCAN on nine mostly stiff crystals without moments, the gap's dE/d ln V was on average 1.0 eV from the measured one and its dE/dP 7 meV per GPa, though a soft crystal's error per GPa can be many times that."}, "notes": ["The slopes leave out spin–orbit coupling, which can change them.", "The remaining notes are on the crystal's structure and ground state.", "In our tests on compounds of Rh, Ir, Pd, Pt or Au with oxygen or a halogen, the gap in r²SCAN+rVV10 was typically 30 to 50% narrower than HSE06's, which may itself be too wide."], "caution": "Some of these results are doubtful; see the notes after them.", "values": {"gap_slope_with_pressure_meV_per_GPa": -40.9, "gap_slope_with_log_volume_eV": 0.63, "least_direct_gap_slope_with_log_volume_eV": 0.51, "hydrostatic_bulk_modulus_GPa": 15.5}, "structure": {"cell": {"a": 6.869, "b": 10.105, "c": 13.688, "alpha": 105.51, "beta": 94.56, "gamma": 109.81}, "sites": [["Bi", "2i", 0.0259, 0.6866, 0.1297], ["Bi", "2i", 0.4069, 0.0737, 0.3791], ["Au", "1a", 0, 0, 0], ["Au", "1h", 0.5, 0.5, 0.5], ["Au", "2i", 0.2987, 0.6358, 0.7672], ["Cl", "2i", 0.0114, 0.942, 0.2754], ["Cl", "2i", 0.0472, 0.4661, 0.2176], ["Cl", "2i", 0.2249, 0.2857, 0.4896], ["Cl", "2i", 0.2427, 0.9522, 0.5146], ["Cl", "2i", 0.246, 0.9024, 0.0342], ["Cl", "2i", 0.2575, 0.1995, 0.9767], ["Cl", "2i", 0.2503, 0.8445, 0.7537], ["Cl", "2i", 0.2688, 0.5657, 0.0206], ["Cl", "2i", 0.2714, 0.6209, 0.4983], ["Cl", "2i", 0.342, 0.4218, 0.7739], ["Cl", "2i", 0.3564, 0.2619, 0.2473], ["Cl", "2i", 0.4086, 0.8145, 0.261]], "relaxed_in": "r²SCAN+rVV10", "starting_structure": "a measured one from the Crystallography Open Database"}, "ground_state": {"method": "r²SCAN+rVV10", "program": "dft", "energy_above_hull_meV_per_atom": 0, "band_gap_eV": 1.87, "band_gap_with_spin_orbit_eV": 1.83, "magnetic_order": "none"}, "notes_on_the_results": {"notes": ["With 2% less and more volume (steps of 0.02 in ln V), and the shape and atoms relaxed, the pressure changes by +0.35 and −0.28 GPa, which is a bulk modulus of 15.5 GPa. Each 1% of volume changes a by 0.76%, b by 0.02% and c by 0.27%, and the angles too.", "The r²SCAN+rVV10 gap changes by −12 meV when squeezed and by +14 meV when stretched, so dE/d ln V is 0.63 eV and dE/dP is −40.9 meV per GPa.", "The least direct gap changes by −9 meV when squeezed and by +11 meV when stretched, so its dE/d ln V is 0.51 eV and its dE/dP is −32.7 meV per GPa.", "A slope of under 1 eV in the volume is within the method's error, so even its sign is unsure."]}, "run_times": {"this_property": ["r²SCAN+rVV10 relaxation in a fixed cell, 11 runs (32 atoms, 60 k-points): from 24 s (1 step) to 2.0 min (5 steps) on 16 vCPUs, summing to 14 min.", "r²SCAN+rVV10 single point with band energies, 3 runs (32 atoms, 18 k-points): from 28 s (bands at 55 k-points) to 29 s (bands at 56 k-points) on 16 vCPUs (AMD EPYC), summing to 85 s.", "Together these used 4.1 vCPU-hours."]}}